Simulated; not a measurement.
{"formula": "HoNiB4", "space_group": "I4/mmm", "property": "optical response and colour of a metal", "method": {"name": "r²SCAN", "program": "our DFT code", "known_error": "In our tests on 21 metals, its reflectance near 633 nm missed the measured one by 4 percentage points in the median, but by 19 to 28 in copper, TiN and AuAl₂, and in an earlier test by 38 in VN."}, "notes": ["The spectrum is that of independent particles, without local fields or spin–orbit coupling. The free electrons' damping isn't calculated, but taken as 0.1 eV. The transitions between bands are smeared by 0.1 eV, and their lifetimes, which would smooth peaks and dips, are left out.", "A reflectance is a flat surface's at normal incidence, and the colour is that of its mirror reflection in daylight. They and ε are means over polarisations. The film is free-standing and has that mean ε, and the sunlight is AM1.5G. The sphere is far smaller than the wavelength, and a value for a range is a mean over photon energy.", "The 4f electrons of Ho are held in the core, so every transition from or to them is missing.", "The lowest plasmon is taken as the first energy at which ε₁ rises through zero with an ε₂ under 2, or under 5 if that zero is sharp. The strongest peak of energy loss can lie far higher. Over 8 eV ε₁ often grazes zero, so the plasmon can be many eV wide, and another zero could have counted. Its energy hasn't been tested against measurement.", "The remaining notes are on the crystal's structure and ground state.", "Ho is calculated as trivalent, with its 4f electrons held in the core, so their moment and levels are left out. Its PAW file is pslibrary's, regenerated with an added f projector that was set by agreement with VASP."], "values": {"unscreened_plasma_energy_of_free_electrons_eV": 2.82, "polarisation_of_plasmon_and_onset": "none, as they are those of the mean ε", "lowest_plasmon_eV": 19.86, "interband_onset_eV": null, "reflectance_percent": {"450 nm": 43, "550 nm": 48, "633 nm": 50, "650 nm": 51}, "permittivity_at_633_nm": {"ε1": 1.0, "ε2": 18}, "interband_ε2": {"0.5 eV": 46, "0.75 eV": 40, "1 eV": 23, "1.25 eV": 22, "1.5 eV": 21, "2 eV": 17, "3 eV": 9.7, "5 eV": 7.4}, "colour_CIELAB": {"L*": 75, "a*": 0, "b*": 6, "C*": 6}, "sunlight_absorbed_by_an_opaque_piece_percent": 49, "daylight_through_a_10_nm_film_percent": 30, "width_of_hyperbolic_range_eV": 0.0, "absorption_of_a_small_sphere_in_water_um2_per_um3": {"400 to 700 nm": 18, "700 to 1350 nm": 6.2}, "mean_interband_ε2_from_800_to_2500_nm": 29}, "structure": {"cell": {"a": 7.482, "c": 8.476}, "sites": [["Ho", "4d", 0, 0.5, 0.25], ["Ho", "4e", 0, 0, 0.2961], ["Ni", "8i", 0.2276, 0, 0], ["B", "16l", 0.2238, 0.3883, 0], ["B", "16m", 0.2327, 0.2327, 0.1526]], "relaxed_in": "r²SCAN", "starting_structure": "a calculated one from the Materials Project"}, "ground_state": {"method": "r²SCAN", "program": "our DFT code", "energy_above_hull_meV_per_atom": 0, "magnetic_order_without_4f_moments": "none"}, "notes_on_the_results": {"notes": ["The free electrons' plasma energy is 2.82 eV (2.8 across c and 2.9 along c). The mean ε₁ first rises through zero at 0.57 eV, but with an ε₂ of 47 that is too damped to count as a plasmon. The lowest zero that is sharp, or has little loss, is the plasmon at 19.86 eV.", "The mean ε₂ of the transitions between bands is already over 1 at 0.3 eV, the lowest energy that is looked at, so no onset is given. A clear window, in which it stays under 1 just above the plasmon, is looked for only where the plasmon lies under 5 eV.", "At 633 nm, depending on the polarisation, it reflects 53% across c and 46% along c, a contrast of 7 points.", "The absorption of a small sphere of it in water has no strong, clear peak between 0.5 and 5 eV, but rises to 43 μm² per μm³ by 5 eV. The sphere's plasmon needs ε₁ near −3.5 and a small ε₂.", "From 2.16 eV to 2.52 eV, ε₁ is negative for one polarisation and positive for another, and that is the widest of several such stretches. But to count as hyperbolic it has to be larger in size than ε₂ in both, and no such range is 0.05 eV wide. Within that stretch it comes nearest at 2.32 eV, where ε is −1.7 + 15i across c and 2.7 + 11i along c."]}, "run_times": {"this_property": ["Our DFT code, r²SCAN single point with independent-particle optics (24 atoms, 256 k-points, 121 empty bands): 32 min on 4 vCPUs (AMD EPYC)."]}}